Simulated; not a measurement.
{"formula": "Sc2SnAs", "space_group": "Cmcm", "property": "Mössbauer parameters", "of": {"nucleus": "119Sn"}, "method": {"name": "r²SCAN", "program": "dft", "known_error": "In our tests its isomer shifts missed 27 measured ones by 0.12 mm/s on average, and its splittings were typically a quarter off, and too large for tin(II)."}, "notes": ["The parameters are for atoms at rest. Velocities are for the γ ray of 23.87 keV. The splitting has the sign of eQVzz, for the excited level's tabulated quadrupole moment Q of −132 mb (Stone, IAEA, INDC(NDS)-0833, 2021).", "The isomer shift is against CaSnO₃ or SnO₂, from the density at the nucleus by a straight line that is fitted to the measured shifts of 27 sites. How well it ranks similar crystals hasn't been tested.", "Spin–orbit coupling is left out, which can move the gradients at and beside Sn. In our tests it moved some heavy elements' by next to nothing, and Bi's in Bi₂Se₃ by over half.", "Where the asymmetry is near 1, the signs and Vzz's axis say little."], "structure": {"cell": {"a": 4.074, "b": 21.795, "c": 4.018}, "sites": [["Sc", "4c", 0, 0.0673, 0.25], ["Sc", "4c", 0, 0.3099, 0.25], ["Sn", "4c", 0, 0.45, 0.25], ["As", "4c", 0, 0.1882, 0.25]], "relaxed_in": "r²SCAN", "starting_structure": "a guess, made by putting other elements into a known structure and scaling its cell"}, "values": {"sites": {"Sn": {"isomer_shift_mm_per_s": 1.93, "quadrupole_splitting_mm_per_s": 1.4, "Vzz_1e21_V_per_m2": 14.7, "asymmetry": 0.97}}}, "ground_state": {"method": "r²SCAN", "program": "dft", "energy_above_hull_meV_per_atom": 51, "magnetic_order": "none"}, "notes_on_the_results": {"notes": ["At Sn the asymmetry is so near 1 that the quadrupole splitting and Vzz have no sign.", "By Löwdin's projections, Sn's valence shell holds 1.41 s and 3.18 p electrons, of which the p orbital along the axis of Vzz holds 1.19 electrons, and the two across it 1.00 each on average. These counts move charge from anions to cations, so they compare only between sites with like neighbours, and to about 0.03 electron. In our tests an imbalance of under 0.2 electron followed the gradient poorly. In a few test crystals an s electron was worth about +3.6 mm/s of shift, and a p electron −0.4."]}, "run_times": {"this_property": ["r²SCAN single point with electric field gradients, 2 runs (8 atoms): 13 s (1,056 k-points) and 20 s (2,340 k-points) on 16 vCPUs (AMD EPYC).", "r²SCAN single point (8 atoms, 528 k-points): 29 s on 4 vCPUs (AMD EPYC).", "Together these used 11 vCPU-minutes."]}}